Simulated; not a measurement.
{"formula": "Pd6CuGa5", "space_group": "P2/m", "property": "relaxed structure and formation energy", "method": {"name": "r²SCAN", "program": "dft", "known_error": "On alloys and other crystals with few anions or none in our tests, it missed measured formation enthalpies by 0.05 eV per atom and volumes by 1.5% on average. Its competing phases and elements may have used any of our builds. Put on one zero, their energies agreed within 0.13 meV per atom in nine of ten, but about one magnetic run in fifty ended in another state."}, "notes": ["DFT took every step of the relaxation. No distortion of lower symmetry was looked for, except any that an order of spins or orbitals brings, so the crystal may be unstable against one.", "The hull is built from a list of measured and predicted phases of these elements, in the same method. Most of those were relaxed by a learned potential and then loosely by DFT, which in a few left the potential's cell as it was.", "In our tests the cohesive energies of 22 transition metals missed by 0.4 eV per atom on average, and a compound carries its elements' errors in proportion.", "The states at the Fermi level are averaged over about 0.1 eV.", "A label such as Pd1 counts that element's sites, in the structure's order.", "The formation energy is relative to fcc Pd (ferromagnetic in r²SCAN, unlike the real metal; the moments lower that metal by about 10 meV per Pd atom), fcc Cu and α-Ga.", "Our list of phases has no other structure of this formula, so none was compared."], "values": {"formation_energy_eV_per_atom": -0.534, "energy_above_hull_meV_per_atom": 68, "cohesive_energy_eV_per_atom": 4.09, "band_gap_eV": 0.0, "states_at_fermi_level_per_eV_per_atom": 0.35, "unenhanced_sommerfeld_coefficient_mJ_per_K2_per_mol_of_atoms": 0.83, "density_g_per_cm3": 10.21, "volume_Å3_per_atom": 14.25, "magnetic_order": "none", "dimensions_of_bonding": 3, "is_polar": false, "nearest_neighbours_Å": {"Pd–Ga": 2.6, "Pd–Cu": 2.68}, "neighbours": {"Pd1": "6 Ga (4 at 2.60 and 2 at 2.62 Å), 2 Cu at 2.68 Å and 5 Pd (1 at 2.93, 2 at 3.07 and 2 at 3.09 Å)", "Pd2": "7 Ga at 2.61 to 2.70 Å, 1 Cu at 2.68 Å and 6 Pd at 2.98 to 3.10 Å", "Cu": "8 Pd at 2.68 Å and 6 Ga (2 at 2.95, 2 at 2.97 and 2 at 3.07 Å)", "Ga1": "8 Pd (4 at 2.60 and 4 at 2.70 Å), 4 Ga (2 at 3.04 and 2 at 3.07 Å) and 2 Cu at 3.07 Å", "Ga2": "8 Pd (2 at 2.60, 4 at 2.64 and 2 at 2.70 Å), 2 Cu at 2.95 and 2.97 Å and 2 Ga at 3.08 Å", "Ga3": "8 Pd (2 at 2.61, 2 at 2.62 and 4 at 2.65 Å) and 6 Ga at 3.02 to 3.08 Å"}, "lowest_mixture_of_other_formulas": [{"formula": "PdGa", "space_group": "P2_13", "share_of_atoms": 0.667, "formation_energy_eV_per_atom": -0.656, "structure_is_from": "the Materials Project"}, {"formula": "Pd2CuGa", "space_group": "I4/mmm", "share_of_atoms": 0.333, "formation_energy_eV_per_atom": -0.495, "structure_is_from": "OQMD"}], "energy_above_that_mixture_meV_per_atom": 68}, "structure": {"cell": {"a": 4.294, "b": 6.146, "c": 6.809, "beta": 107.99}, "sites": [["Pd", "2i", 0, 0.2617, 0], ["Pd", "4o", 0.3286, 0.248, 0.6595], ["Cu", "1d", 0.5, 0, 0], ["Ga", "1e", 0.5, 0.5, 0], ["Ga", "2m", 0.1587, 0, 0.3145], ["Ga", "2n", 0.1688, 0.5, 0.3354]], "relaxed_in": "r²SCAN", "before_relaxation": {"source": "a calculated one from the Alexandria database", "space_group": "P2/m", "cell": {"a": 4.252, "b": 6.489, "c": 6.75, "beta": 107.53}, "sites": [["Pd", "2i", 0, 0.2691, 0], ["Pd", "4o", 0.3293, 0.2443, 0.661], ["Cu", "1d", 0.5, 0, 0], ["Ga", "1e", 0.5, 0.5, 0], ["Ga", "2m", 0.1558, 0, 0.3082], ["Ga", "2n", 0.1714, 0.5, 0.3403]]}}, "notes_on_the_results": {"notes": ["The crystal's structure is within 0.1 Å of space group Cmmm.", "No lower state came from starting with parallel spins."]}, "run_times": {"relaxation_and_ground_state": ["The learned potential PET-MAD, first guess at the structure, which DFT may not use (12 atoms): 13 s on 4 vCPUs (AMD EPYC).", "r²SCAN single point, 4 runs (12 atoms): from 20 s to 21 s (both of those: 48 k-points, spin-polarised) on 4 vCPUs (Intel Xeon), summing to 81 s.", "r²SCAN single point, 4 runs (12 atoms, 192 k-points, spin-polarised, light settings): 10 to 25 s each on 16 vCPUs, summing to 62 s.", "r²SCAN relaxation, 6 runs (12 atoms): from 7 s (84 k-points, 5 steps) to 88 s (540 k-points, 8 steps) on 16 vCPUs, summing to 3.0 min.", "r²SCAN single point with band energies (12 atoms, 270 k-points, bands at 378 k-points): 53 s on 16 vCPUs (Intel Xeon).", "Together these used 85 vCPU-minutes."]}}